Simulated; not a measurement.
{"formula": "RbPSe6", "space_group": "Pca2_1", "property": "relaxed structure and ground state", "method": {"name": "r²SCAN", "program": "VASP 6.6.1", "in_general": "The crystal is relaxed with density functional theory in VASP, a plane-wave PAW code, using r²SCAN, a meta-GGA functional, with spin. DFT starts from a learned potential's guess (PET-MAD or PET-OMat) where that lies near the starting structure, and from the starting structure too where the guess goes far. A few collinear magnetic orders are tried wherever a moment survives, and the relaxation keeps the starting symmetry unless such an order lowers it. All this is at 0 K, for perfectly ordered crystals, without zero-point energy, spin–orbit coupling, a Hubbard U or long-range dispersion forces. VASP gives the energies, forces and stresses, and our own optimiser moves the atoms and the cell, with the stress corrected for the finite cutoff."}, "values": {"volume_Å3_per_atom": 30.58, "density_g_per_cm3": 4.01, "formation_energy_eV_per_atom": -0.422, "cohesive_energy_eV_per_atom": 2.84, "band_gap_eV": 2.14, "least_direct_gap_eV": 2.17, "magnetic_order": "none"}, "structure": {"cell": {"a": 12.014, "b": 6.98, "c": 11.67}, "sites": [["Rb", "4a", 0.1297, 0.1852, 0], ["P", "4a", 0.1653, 0.7793, 0.3125], ["Se", "4a", 0.0838, 0.682, 0.142], ["Se", "4a", 0.1023, 0.2544, 0.6896], ["Se", "4a", 0.1239, 0.0751, 0.3419], ["Se", "4a", 0.1312, 0.9379, 0.6132], ["Se", "4a", 0.1384, 0.574, 0.4477], ["Se", "4a", 0.1505, 0.7413, 0.7776]], "relaxed_in": "r²SCAN", "starting_structure": "a measured one from the Crystallography Open Database", "before_relaxation": {"space_group": "Pca2_1", "cell": {"a": 11.776, "b": 6.858, "c": 11.46}, "sites": [["Rb", "4a", 0.1322, 0.19, 0], ["P", "4a", 0.166, 0.7753, 0.3067], ["Se", "4a", 0.0851, 0.679, 0.1334], ["Se", "4a", 0.103, 0.256, 0.6888], ["Se", "4a", 0.126, 0.0779, 0.3351], ["Se", "4a", 0.1291, 0.9362, 0.6114], ["Se", "4a", 0.1344, 0.5654, 0.4426], ["Se", "4a", 0.1461, 0.7378, 0.7781]]}}, "measured": ["Measured at an unlisted temperature: a = 11.776 Å, b = 6.858 Å and c = 11.460 Å (Chung et al., Inorganic Chemistry, 2004; COD 4310931). The relaxed volume is 5.7% larger. In the measured cell, the relaxed fractional coordinates put every atom within 0.08 Å of its measured place."], "notes_on_the_results": {"notes": ["Relaxed RbPSe₆: space group Pca2_1, 32 atoms in the primitive cell, 30.58 Å³ per atom, 4.01 g/cm³", "Neighbours: Rb has 12 Se at 3.51 to 4.06 Å [3 more Se at 4.68 to 4.70 Å]. P has 4 Se at 2.15 to 2.32 Å. Se1 has 1 P at 2.32 Å, 1 Se at 2.35 Å (P–Se–Se 98°) and 2 Rb at 3.88 and 3.92 Å. Se2 and Se4 have 2 Se at 2.35 to 2.41 Å (103 to 104° apart) and 2 Rb at 3.51 to 3.94 Å. Se3 has 1 P at 2.15 Å and 3 Rb (1 at 3.57, 1 at 4.00 and 1 at 4.06 Å). Se5 has 1 P at 2.16 Å and 2 Rb at 3.68 and 3.94 Å. Se6 has 1 P at 2.27 Å, 1 Se at 2.37 Å (P–Se–Se 100°) and 1 Rb at 4.05 Å. The shortest Rb–P distance is 4.17 Å.", "Formation energy: −0.422 eV per atom, from bcc Rb (space group Im-3m), black P (space group Cmce; measured enthalpies usually start from red P or else from white P, which lies higher) and trigonal Se (space group P3_121).", "Magnetism: no moments survive from a start with parallel spins.", "Band gap (r²SCAN): 2.14 eV, indirect, from Γ to the zone-boundary point k = (0.5, 0, 0). At their nearest, the two edges' k-points lie 0.26 Å⁻¹ apart. The least direct gap is 2.17 eV, at a point near k = (0.33, 0, 0). Here k is in the reciprocal axes of the conventional cell."]}, "run_times": {"this_calculation": ["The learned potential PET-MAD, first guess at the structure, which DFT may not use (32 atoms): 13 s on 4 vCPUs (AMD EPYC).", "VASP, r²SCAN single point (32 atoms, 8 k-points, spin-polarised, light settings): 30 min on 4 vCPUs (AMD EPYC).", "The learned potential PET-OMat, finite-difference Hessian to precondition DFT's relaxation, 2 runs (32 atoms): 12 to 19 s each on 4 vCPUs (AMD EPYC).", "VASP, r²SCAN relaxation, 2 runs (32 atoms): 17 min (24 k-points, 3 steps) and 18 min (8 k-points, 5 steps) on 16 vCPUs (AMD EPYC).", "VASP, r²SCAN single point with band energies (32 atoms, 12 k-points, bands at 81 k-points): 25 min on 16 vCPUs (AMD EPYC).", "Together these used 18 vCPU-hours."]}}